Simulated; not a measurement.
{"formula": "Li3VO4·8H2O", "space_group": "P1", "property": "electronic permittivity and Born charges", "method": {"name": "HSE06 perturbation theory, with the ions held, on the structure from r²SCAN+rVV10", "program": "dft", "known_error": "In our tests of HSE06 on 19 crystals without moments, the electronic permittivity was typically 2% from the measured one, and at worst 35% too low, but no tested crystal was molecular or hydrogen-bonded."}, "notes": ["The indices and the reflectance, at normal incidence, hold well below the gap and above the vibrations, and the polarisability is by Clausius and Mossotti's relation. A single permittivity is a mean over directions, and the single index and the reflectance follow from the mean electronic permittivity. The principal indices are listed lowest first, and the birefringence is their spread.", "Tensors have x along a and y in the plane of a and b, and a Born tensor is that of the atom at its site's listed position, with a row for each direction of the field. An element's sites are numbered in the structure's order.", "The structure's stability wasn't tested in HSE06.", "The remaining notes are on the crystal's structure and ground state.", "In a chromate or an alkali metal's vanadate, the gap in r²SCAN+rVV10 can be too wide, as four were by 15 to 23% in our tests."], "structure": {"cell": {"a": 5.859, "b": 6.448, "c": 7.229, "alpha": 88.92, "beta": 89.54, "gamma": 88.95}, "sites": [["Li", "1a", 0, 0, 0], ["Li", "1a", 0.0929, 0.6165, 0.4833], ["Li", "1a", 0.5005, 0.1096, 0.7679], ["V", "1a", 0.5861, 0.4913, 0.2692], ["O", "1a", 0.0109, 0.4978, 0.7251], ["O", "1a", 0.0135, 0.911, 0.4967], ["O", "1a", 0.0862, 0.1641, 0.2063], ["O", "1a", 0.0871, 0.7135, 0.0332], ["O", "1a", 0.166, 0.1067, 0.7874], ["O", "1a", 0.4223, 0.5956, 0.4433], ["O", "1a", 0.523, 0.6169, 0.0643], ["O", "1a", 0.523, 0.2338, 0.25], ["O", "1a", 0.5633, 0.9733, 0.5354], ["O", "1a", 0.5668, 0.4042, 0.7547], ["O", "1a", 0.6655, -0.0041, 0.9816], ["O", "1a", 0.8719, 0.5117, 0.3106], ["H", "1a", 0.0373, 0.5794, 0.8374], ["H", "1a", 0.0469, 0.9996, 0.3866], ["H", "1a", 0.1147, 0.0334, 0.6757], ["H", "1a", 0.1188, 0.2533, 0.7661], ["H", "1a", 0.2513, 0.1968, 0.2172], ["H", "1a", 0.2521, 0.6789, 0.0523], ["H", "1a", 0.4992, 0.482, 0.6482], ["H", "1a", 0.4997, 0.8379, 0.5005], ["H", "1a", 0.538, 0.486, 0.8683], ["H", "1a", 0.541, 0.0693, 0.4269], ["H", "1a", 0.6115, 0.0846, 0.086], ["H", "1a", 0.6153, 0.8529, 0.0143], ["H", "1a", 0.8461, 0.9268, 0.5139], ["H", "1a", 0.8467, 0.4645, 0.73], ["H", "1a", 1.0018, 0.2916, 0.2442], ["H", "1a", 1.0032, 0.6399, 0.1337]], "relaxed_in": "r²SCAN+rVV10", "starting_structure": "a calculated one from the Materials Project"}, "values": {"electronic_permittivity": 2.31, "refractive_index": 1.52, "principal_refractive_indices": [1.512, 1.521, 1.528], "birefringence": 0.017, "reflectance_below_the_gap": 0.043, "electronic_polarisability_Å3_per_formula_unit": 19.8, "electronic_permittivity_tensor": [[2.31, 0.01, 0], [0.01, 2.33, 0], [0, 0, 2.29]], "born_charges_e": [{"site": "Li1", "mean": 0.99, "tensor": [[0.93, 0.01, -0.03], [0.01, 1.07, 0.04], [-0.07, -0.03, 0.98]]}, {"site": "Li2", "mean": 1.11, "tensor": [[1.35, 0.08, 0.14], [-0.08, 0.97, 0.01], [-0.14, 0, 1.02]]}, {"site": "Li3", "mean": 1.01, "tensor": [[0.96, 0.01, -0.01], [-0.01, 0.95, 0.02], [0.06, 0.01, 1.13]]}, {"site": "V", "mean": 3.33, "tensor": [[3.4, 0.13, 0.21], [-0.11, 3.38, -0.01], [-0.21, -0.07, 3.22]]}, {"site": "O1", "mean": -1.2, "tensor": [[-1.22, -0.07, -0.17], [-0.01, -1.18, -0.05], [-0.09, -0.11, -1.19]]}, {"site": "O2", "mean": -1.23, "tensor": [[-1.25, -0.16, 0], [-0.11, -1.17, 0.01], [0.01, -0.07, -1.25]]}, {"site": "O3", "mean": -1.27, "tensor": [[-1.64, 0.26, 0.14], [-0.12, -1.19, 0.06], [0.03, 0.12, -0.99]]}, {"site": "O4", "mean": -1.28, "tensor": [[-1.62, -0.12, 0.23], [0.05, -1.05, -0.07], [-0.11, -0.07, -1.16]]}, {"site": "O5", "mean": -1.17, "tensor": [[-1.04, -0.01, -0.06], [-0.03, -1.28, -0.17], [-0.02, -0.19, -1.17]]}, {"site": "O6", "mean": -1.77, "tensor": [[-1.48, 0.34, 0.62], [0.43, -1.53, -0.69], [0.74, -0.58, -2.3]]}, {"site": "O7", "mean": -1.83, "tensor": [[-1.28, 0.29, -0.45], [0.17, -1.64, 0.86], [-0.44, 0.69, -2.57]]}, {"site": "O8", "mean": -1.83, "tensor": [[-1.31, -0.57, -0.08], [-0.5, -3.18, -0.19], [0.01, -0.07, -1.0]]}, {"site": "O9", "mean": -1.3, "tensor": [[-1.15, 0.08, 0.1], [-0.07, -1.71, 0.28], [-0.02, -0.05, -1.03]]}, {"site": "O10", "mean": -1.28, "tensor": [[-1.13, -0.18, 0.02], [-0.11, -0.79, 0], [-0.14, -0.06, -1.92]]}, {"site": "O11", "mean": -1.26, "tensor": [[-0.92, 0, 0], [0.04, -1.8, -0.32], [0.07, 0.05, -1.07]]}, {"site": "O12", "mean": -1.71, "tensor": [[-3.2, -0.11, -0.12], [-0.08, -1.01, -0.02], [-0.12, 0.02, -0.91]]}, {"site": "H1", "mean": 0.64, "tensor": [[0.34, 0.12, 0.17], [0.11, 0.54, 0.36], [0.2, 0.44, 1.03]]}, {"site": "H2", "mean": 0.63, "tensor": [[0.35, 0.12, -0.15], [0.14, 0.72, -0.48], [-0.17, -0.38, 0.81]]}, {"site": "H3", "mean": 0.67, "tensor": [[0.48, 0.2, 0.27], [0.18, 0.56, 0.41], [0.24, 0.47, 0.98]]}, {"site": "H4", "mean": 0.61, "tensor": [[0.46, -0.26, 0], [-0.23, 1.06, -0.07], [-0.02, -0.05, 0.3]]}, {"site": "H5", "mean": 0.72, "tensor": [[1.55, 0.22, 0.13], [0.53, 0.32, 0.05], [0.09, 0, 0.3]]}, {"site": "H6", "mean": 0.72, "tensor": [[1.51, -0.29, 0.12], [-0.35, 0.38, 0.01], [0.41, -0.06, 0.28]]}, {"site": "H7", "mean": 0.69, "tensor": [[0.35, 0.01, 0.1], [-0.02, 0.32, -0.23], [0.35, -0.51, 1.4]]}, {"site": "H8", "mean": 0.71, "tensor": [[0.36, 0.1, 0.01], [0.33, 1.41, 0.29], [0.12, 0.44, 0.35]]}, {"site": "H9", "mean": 0.71, "tensor": [[0.32, 0.02, -0.06], [0.02, 0.36, 0.28], [-0.08, 0.66, 1.45]]}, {"site": "H10", "mean": 0.69, "tensor": [[0.32, -0.05, 0], [-0.1, 1.04, -0.87], [0, -0.49, 0.72]]}, {"site": "H11", "mean": 0.71, "tensor": [[0.35, -0.16, -0.1], [-0.34, 1.04, 0.86], [-0.13, 0.48, 0.73]]}, {"site": "H12", "mean": 0.73, "tensor": [[0.38, 0.19, -0.03], [0.36, 1.47, -0.28], [-0.12, -0.45, 0.34]]}, {"site": "H13", "mean": 0.61, "tensor": [[1.16, -0.06, -0.1], [-0.08, 0.36, 0.03], [-0.02, 0.02, 0.31]]}, {"site": "H14", "mean": 0.6, "tensor": [[1.12, 0.21, 0.03], [0.15, 0.32, -0.04], [0, -0.03, 0.35]]}, {"site": "H15", "mean": 0.62, "tensor": [[0.77, -0.79, -0.25], [-0.42, 0.8, 0.15], [-0.08, 0.08, 0.28]]}, {"site": "H16", "mean": 0.61, "tensor": [[0.77, 0.42, -0.67], [0.23, 0.45, -0.25], [-0.34, -0.21, 0.6]]}]}, "ground_state": {"method": "r²SCAN+rVV10", "program": "dft", "energy_above_hull_meV_per_atom": 0, "magnetic_order": "none"}, "run_times": {"this_property": ["HSE06 single point (32 atoms, 12 k-points): 13 s on 16 vCPUs (AMD EPYC).", "HSE06 DFPT permittivity and Born charges with their ground state (32 atoms, 12 k-points, further k-points of its own for the field's response): 59 s on 16 vCPUs (AMD EPYC).", "Together these used 19 vCPU-minutes."]}}